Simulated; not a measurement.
{"formula": "BaAuGaGe2", "space_group": "I-4m2", "property": "Mössbauer parameters", "of": {"nucleus": "197Au"}, "method": {"name": "r²SCAN", "program": "dft", "known_error": "Those of linear gold(I) were 11 to 38% too small, and those of square-planar gold(III) up to 1.9 mm/s off, most of all where the measured one is near zero."}, "notes": ["Spin–orbit coupling is left out, which can move the gradients at and beside Au. In our tests it moved some heavy elements' by next to nothing, and Bi's in Bi₂Se₃ by over half.", "The line was fitted to shifts from −1.47 to +2.45 mm/s, so one outside that range may be further off."], "structure": {"cell": {"a": 4.659, "c": 10.49}, "sites": [["Ba", "2a", 0, 0, 0], ["Au", "2c", 0, 0.5, 0.25], ["Ga", "2d", 0, 0.5, 0.75], ["Ge", "4e", 0, 0, 0.3766]], "relaxed_in": "r²SCAN", "starting_structure": "a calculated one from the Alexandria database"}, "values": {"sites": {"Au": {"isomer_shift_mm_per_s": null, "quadrupole_splitting_mm_per_s": -0.75, "Vzz_1e21_V_per_m2": -7.03, "asymmetry": 0, "Vzz_axis": "along c"}}}, "ground_state": {"method": "r²SCAN", "program": "dft", "energy_above_hull_meV_per_atom": 55, "magnetic_order": "none"}, "notes_on_the_results": {"notes": ["The parameters are for atoms at rest. Velocities are for the γ ray of 77.3 keV. The splitting has the sign of eQVzz, for the ground level's tabulated quadrupole moment Q of +547 mb (Stone, IAEA, INDC(NDS)-0833, 2021).", "At Au the isomer shift comes out as +2.87 mm/s.", "By Löwdin's projections in the DFT code, Au's d orbitals hold 9.61 electrons, and dxy + dx²−y² − (dxz + dyz)/2 − dz² is −0.01, with z along the axis of Vzz. These counts move charge from anions to cations, so they compare only between sites with like neighbours, and to about 0.03 electron. A positive imbalance makes Vzz more positive, but uneven p orbitals, which aren't counted, often outweigh it.", "The isomer shift is against a source in Pt, from the density at the nucleus by a straight line that is fitted to the measured shifts of 12 sites. It misses those by nearly a fifth of their range, so the shift isn't given as a value."]}, "run_times": {"this_property": ["r²SCAN single point with electric field gradients (5 atoms, 3,888 k-points): 69 s on 4 vCPUs (Intel Xeon).", "r²SCAN single point with electric field gradients on a coarser k-mesh as a check (5 atoms, 1,600 k-points): 39 s on 4 vCPUs (Intel Xeon).", "r²SCAN single point (5 atoms, 864 k-points): 25 s on 4 vCPUs (Intel Xeon).", "Together these used 8.9 vCPU-minutes."]}}